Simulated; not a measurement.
{"molecule": "WO2(OH)", "what": "How hydroxodioxotungsten ionises, takes up an electron and breaks into ions, in the gas", "formula": "HO3W", "ligands": {"OH": "hydroxo"}, "about": "Each species is calculated as one molecule in vacuum, in its lowest form found. Molecules are chosen to fill series, and some have never been made.", "series": ["The ions of MO2(OH), in the gas", "The ions of WO2X, in the gas", "The ions of WOₙ(OH), in the gas", "The ions of WO2(OH)ₙ, in the gas", "Ions by the loss of O from MO2(OH), in the gas", "Ions by the loss of O from WO2X, in the gas", "Ions by the loss of O from WO2(OH)ₙ, in the gas", "Ions by the loss of OH from MO2(OH), in the gas", "Ions by the loss of X from WO2X, in the gas", "Ions by the loss of OH from WOₙ(OH), in the gas"], "method": {"program": "PySCF 2.15.1, with density fitting. Our own code converges most of its orbitals, by direct minimisation, moves the atoms, and does some of its sums in a faster order.", "structures": "Relaxed in ωB97X-D3(BJ) and def2-TZVP (def2-SVP on C and H past 12 atoms), with core potentials beyond Kr, and with diffuse s and p functions for an anion. Differences of its forces gave the harmonic vibrations. Hirshfeld's charges and spins rest on spherical, spin-restricted Hartree–Fock atoms in their ground configurations, with fractional fillings.", "search": "A neutral's shapes, conformers and spins were searched with the learned potential OrbMol-v2, and then with DFT. Each ion was relaxed in its likely spins, first in def2-SVP, from the neutral's structure, from forms that the potential proposed and, with up to 8 atoms, from stretched and bent ones. It's the lowest form that any start reached, even if its bonds changed. Other isomers weren't searched for, and may lie lower.", "energies": "Differences of single points on those structures, with all electrons and scalar relativity (X2C), in x2c-TZVPPall with diffuse s, p and d functions (on H, x2c-TZVPall with a diffuse s). Each electronic state is the lowest found in ωB97X-D3(BJ), and the other methods start from it. Open shells are unrestricted, and so is a singlet where that was found to lower it. The main method is ωB97M-V, whose VV10 term is added after convergence, and B2GP-PLYP is a double hybrid. Each species has the spin that is lowest in ωB97M-V, unless all three other functionals put another lower. PBE0, and r²SCAN more so, tend to spread a hole or an extra electron too widely, which makes such ions too stable. An anion counts only if it holds its electron, in ωB97M-V and at its own structure, since the energy of one that doesn't depends on the basis.", "CCSD(T)": "On BHandHLYP's determinant of the same state, in x2c-QZVPPall with diffuse s to f functions (on H, x2c-TZVPPall with diffuse s and p). The empty orbitals are cut to the natural ones with fillings over about 10⁻⁴, and MP2 adds the rest. The valence is correlated, with the outer core of groups 1 to 12 and the filled d shell of groups 13 and 14. It isn't extrapolated to a complete basis.", "shared_terms": "Every method's value includes the same spin–orbit shift, from two-component X2C with Boettger's screening, in a split-valence basis, with 30% exact and 70% non-collinear Slater exchange, whose spin part is scaled where a transition metal's spin would otherwise change. In tests that scaling itself lowered a state by up to 0.14 eV (2% of an ionisation energy), and which states had it isn't recorded. The shift can also miss much of a degenerate level's lowering, which matters most in small radicals of heavy metals. Adiabatic values and thresholds are for 0 K, with the same unscaled zero-point energies. Vertical ones have none. An affinity is positive where the anion lies below the neutral.", "neutrals_whose_search_was_refined_in_PBE0-D3(BJ)_in_dft": ["WO2(OH)", "WO2", "OH"]}, "checks_against_measurements": ["On 24 measured vertical ionisation energies of transition metals' compounds (d⁰ and d¹⁰ halides and oxides, metallocenes and two carbonyls), ωB97M-V is off by a mean of 0.22 eV (2.3%), which passes the limit of 5% that was set beforehand, as do its trends. It had no case like this one, so this counts as unchecked.", "On 23 measured adiabatic ionisation energies of transition metals' compounds (small oxides, carbonyls, Cp compounds and three monofluorides), ωB97M-V is off by a mean of 0.22 eV (2.9%), which passes the limit of 5% that was set beforehand, as do its trends. It had no case like this one, so this counts as unchecked.", "On 36 measured adiabatic electron affinities of transition metals' compounds (mostly oxides and carbonyls, with only two halides), ωB97M-V is off by a mean of 0.20 eV (9.8%), which passes the limit of 12% that was set beforehand, as do its trends. It had no case like this one, so this counts as unchecked.", "On 14 measured vertical detachment energies (two thirds of them of metal halides' closed-shell anions), ωB97M-V is off by a mean of 0.13 eV (2.7%), but that is too few to judge. It gave no value for 1 more. Its mean signed error is -2.0%, and its largest is 0.22 eV. Its differences between related molecules are 17% off, and 5 of the 5 that are clearly not zero have the right sign. The other methods' mean errors are PBE0-D3(BJ) 11.1% on 14, r²SCAN-D4 15.0% on 14, B2GP-PLYP-D3(BJ) 5.4% on 14, CCSD(T) 1.2% on 14.", "On 16 measured thresholds of dissociative ionisation (of halomethanes, three hydrides and three carbonyls), ωB97M-V is off by a mean of 0.25 eV (2.1%), which passes the limit of 3% that was set beforehand, as do its trends. It had no case like this one, so this counts as unchecked.", "Vertical affinities and the other thresholds have no check of their own."], "check_of_the_search": "120 of these molecules, of up to 25 atoms, were drawn at random and calculated again from other starts, with twice the search. Of 63 main-group ones, 59 kept their ionisation energies and adiabatic affinity within 0.05 eV (about 0.5% of an ionisation energy), and in 1 a value changed by over 0.2 eV or only one search found the ion. Of 57 with a transition metal, 54 kept their ionisation energies and adiabatic affinity within 0.05 eV (about 0.5% of an ionisation energy), and in none a value changed by over 0.2 eV or only one search found the ion.", "check_in_a_second_code": "Psi4 1.11 repeated ωB97M-V's single points for 56 small molecules drawn at random, from its own first guess and with no search for the electronic state. Of 99 adiabatic ionisation energies and affinities, 88 agree within 0.02 eV (about 0.2% of an ionisation energy, or 1% of an affinity), and 9 differ by over 0.1 eV. In 8 of those Psi4's total energies are the higher, as they would be if it stopped in a higher state. The median difference is 0.3 meV. ", "doubts": ["Some of these results are doubtful; see the notes after them."], "ionisation": {"vertical_ionisation_energy": {"eV": {"ωB97M-V": 9.79, "PBE0-D3(BJ)": 9.78, "r²SCAN-D4": 9.71, "B2GP-PLYP-D3(BJ)": 9.5, "CCSD(T)": 9.6}, "agreement": "They agree on its sign, and span 0.29 eV (3% of ωB97M-V's).", "of_which_eV": {"spin–orbit": 0.01}}, "adiabatic_ionisation_energy": {"eV": {"ωB97M-V": 9.21, "PBE0-D3(BJ)": 9.11, "r²SCAN-D4": 9.05, "B2GP-PLYP-D3(BJ)": 8.91, "CCSD(T)": 9.06}, "agreement": "They agree on its sign, and span 0.30 eV (3% of ωB97M-V's).", "of_which_eV": {"zero-point": 0.01, "spin–orbit": -0.04}}, "the_ion's_relaxation_from_the_neutral's_structure_in_ωB97M-V_eV": -0.54, "the_orbital_that_is_emptied_in_ωB97M-V": {"percent_on": {"W 5d": 54, "W 6s": 30, "O 2p": 12, "beyond the free atoms' filled and partly filled shells": 4}, "rms_radius_Å": 1.4, "without_that_electron_it_is_a": "singlet"}}, "attachment": {"vertical_electron_affinity": {"eV": {"ωB97M-V": 2.03, "PBE0-D3(BJ)": 1.88, "r²SCAN-D4": 1.77, "B2GP-PLYP-D3(BJ)": 1.9, "CCSD(T)": 1.98}, "agreement": "They agree on its sign, and span 0.26 eV (13% of ωB97M-V's).", "of_which_eV": {"spin–orbit": 0.03}}, "adiabatic_electron_affinity": {"eV": {"ωB97M-V": 2.21, "PBE0-D3(BJ)": 2.04, "r²SCAN-D4": 1.95, "B2GP-PLYP-D3(BJ)": 2.11, "CCSD(T)": 2.22}, "agreement": "They agree on its sign, and span 0.27 eV (12% of ωB97M-V's).", "of_which_eV": {"zero-point": 0.02, "spin–orbit": 0.0}}, "anion's_vertical_detachment_energy": {"eV": {"ωB97M-V": 2.36, "PBE0-D3(BJ)": 2.2, "r²SCAN-D4": 2.08, "B2GP-PLYP-D3(BJ)": 2.23, "CCSD(T)": 2.3}, "agreement": "They agree on its sign, and span 0.28 eV (12% of ωB97M-V's).", "of_which_eV": {"spin–orbit": 0.03}}, "the_ion's_relaxation_from_the_neutral's_structure_in_ωB97M-V_eV": -0.19, "the_extra_electron's_orbital_in_the_relaxed_anion_in_ωB97M-V": {"percent_on": {"W 5d": 57, "W 6s": 39}, "rms_radius_Å": 1.6, "without_that_electron_it_is_a": "doublet"}}, "breaking": {"a_threshold_is": "The least energy that an electron has to bring, for two parts at rest in their lowest forms. An ion can appear later than that, since no barrier or rate of breaking is calculated, and attachment happens only at the molecule's resonances, which aren't calculated either. A negative threshold means that the step gives out energy. To break a bond into neutrals or an ion pair, an electron usually has to excite the molecule first, which can take several eV more than the energy given. Only the breaks that are listed were calculated, and another, such as one within a ligand or the loss of H2 or HX, may need less.", "breaks": [{"parts": [{"species": "WO(OH)", "name": "hydroxooxotungsten", "spins": {"WO(OH)": "quartet", "WO(OH)⁺": "triplet", "WO(OH)⁻": "triplet"}, "in_ωB97M-V_eV": {"adiabatic ionisation energy": 8.08, "adiabatic electron affinity": 1.54}}, {"species": "O", "name": "oxygen atom", "spins": {"O": "triplet", "O⁺": "quartet", "O⁻": "doublet"}, "in_ωB97M-V_eV": {"adiabatic ionisation energy": 13.79, "adiabatic electron affinity": 1.47}}], "thresholds": [{"bond dissociation energy at 0 K": "WO2(OH) → WO(OH) + O", "eV": {"ωB97M-V": 7.11, "PBE0-D3(BJ)": 7.04, "r²SCAN-D4": 7.42, "B2GP-PLYP-D3(BJ)": 7.39, "CCSD(T)": 7.21}, "agreement": "They agree on its sign, and span 0.38 eV (5% of ωB97M-V's).", "of_which_eV": {"zero-point": -0.09, "spin–orbit": 0.03}}, {"dissociative ionisation": "e⁻ + WO2(OH) → WO(OH)⁺ + O + 2 e⁻", "eV": {"ωB97M-V": 15.19, "PBE0-D3(BJ)": 15.14, "r²SCAN-D4": 15.44, "B2GP-PLYP-D3(BJ)": 15.34, "CCSD(T)": 15.3}, "agreement": "They agree on its sign, and span 0.30 eV (2% of ωB97M-V's).", "of_which_eV": {"zero-point": -0.08, "spin–orbit": -0.02}, "dissociation_energy_of_WO2(OH)⁺_into_these_in_ωB97M-V_eV": 5.98}, {"dissociative ionisation": "e⁻ + WO2(OH) → WO(OH) + O⁺ + 2 e⁻", "eV": {"ωB97M-V": 20.9, "PBE0-D3(BJ)": 20.87, "r²SCAN-D4": 21.11, "B2GP-PLYP-D3(BJ)": 21.04, "CCSD(T)": 20.71}, "agreement": "They agree on its sign, and span 0.40 eV (2% of ωB97M-V's).", "of_which_eV": {"zero-point": -0.09, "spin–orbit": 0.04}, "dissociation_energy_of_WO2(OH)⁺_into_these_in_ωB97M-V_eV": 11.69}, {"dissociative attachment": "e⁻ + WO2(OH) → WO(OH)⁻ + O", "eV": {"ωB97M-V": 5.57, "PBE0-D3(BJ)": 5.79, "r²SCAN-D4": 6.31, "B2GP-PLYP-D3(BJ)": 5.96, "CCSD(T)": 5.73}, "agreement": "They agree on its sign, and span 0.74 eV (13% of ωB97M-V's).", "of_which_eV": {"zero-point": -0.12, "spin–orbit": 0.02}, "dissociation_energy_of_WO2(OH)⁻_into_these_in_ωB97M-V_eV": 7.78}, {"dissociative attachment": "e⁻ + WO2(OH) → WO(OH) + O⁻", "eV": {"ωB97M-V": 5.64, "PBE0-D3(BJ)": 5.67, "r²SCAN-D4": 5.93, "B2GP-PLYP-D3(BJ)": 6.02, "CCSD(T)": 5.81}, "agreement": "They agree on its sign, and span 0.38 eV (7% of ωB97M-V's).", "of_which_eV": {"zero-point": -0.09, "spin–orbit": 0.03}, "dissociation_energy_of_WO2(OH)⁻_into_these_in_ωB97M-V_eV": 7.85}, {"ion pair": "e⁻ + WO2(OH) → WO(OH)⁺ + O⁻ + e⁻", "eV": {"ωB97M-V": 13.72, "PBE0-D3(BJ)": 13.77, "r²SCAN-D4": 13.95, "B2GP-PLYP-D3(BJ)": 13.97, "CCSD(T)": 13.91}, "agreement": "They agree on its sign, and span 0.25 eV (2% of ωB97M-V's).", "of_which_eV": {"zero-point": -0.08, "spin–orbit": -0.02}}]}, {"parts": [{"species": "WO2", "name": "tungsten dioxide", "spins": {"WO2": "singlet", "WO2⁺": "doublet", "WO2⁻": "doublet"}, "in_ωB97M-V_eV": {"adiabatic ionisation energy": 8.83, "adiabatic electron affinity": 2.18}}, {"species": "OH", "name": "hydroxyl radical", "spins": {"OH": "doublet", "OH⁺": "triplet", "OH⁻": "singlet"}, "in_ωB97M-V_eV": {"adiabatic ionisation energy": 12.98, "adiabatic electron affinity": 1.7}}], "thresholds": [{"bond dissociation energy at 0 K": "WO2(OH) → WO2 + OH", "eV": {"ωB97M-V": 5.32, "PBE0-D3(BJ)": 5.28, "r²SCAN-D4": 5.34, "B2GP-PLYP-D3(BJ)": 5.33, "CCSD(T)": 5.22}, "agreement": "They agree on its sign, and span 0.12 eV (2% of ωB97M-V's).", "of_which_eV": {"zero-point": -0.13, "spin–orbit": 0.0}}, {"dissociative ionisation": "e⁻ + WO2(OH) → WO2⁺ + OH + 2 e⁻", "eV": {"ωB97M-V": 14.15, "PBE0-D3(BJ)": 13.99, "r²SCAN-D4": 14.04, "B2GP-PLYP-D3(BJ)": 13.91, "CCSD(T)": 13.91}, "agreement": "They agree on its sign, and span 0.24 eV (2% of ωB97M-V's).", "of_which_eV": {"zero-point": -0.12, "spin–orbit": 0.01}, "dissociation_energy_of_WO2(OH)⁺_into_these_in_ωB97M-V_eV": 4.94}, {"dissociative ionisation": "e⁻ + WO2(OH) → WO2 + OH⁺ + 2 e⁻", "eV": {"ωB97M-V": 18.3, "PBE0-D3(BJ)": 18.23, "r²SCAN-D4": 18.34, "B2GP-PLYP-D3(BJ)": 18.26, "CCSD(T)": 18.15}, "agreement": "They agree on its sign, and span 0.19 eV (1% of ωB97M-V's).", "of_which_eV": {"zero-point": -0.17, "spin–orbit": 0.0}, "dissociation_energy_of_WO2(OH)⁺_into_these_in_ωB97M-V_eV": 9.09}, {"dissociative attachment": "e⁻ + WO2(OH) → WO2⁻ + OH", "eV": {"ωB97M-V": 3.14, "PBE0-D3(BJ)": 3.18, "r²SCAN-D4": 3.25, "B2GP-PLYP-D3(BJ)": 3.37, "CCSD(T)": 3.16}, "agreement": "They agree on its sign, and span 0.23 eV (7% of ωB97M-V's).", "of_which_eV": {"zero-point": -0.15, "spin–orbit": -0.21}, "dissociation_energy_of_WO2(OH)⁻_into_these_in_ωB97M-V_eV": 5.35}, {"dissociative attachment": "e⁻ + WO2(OH) → WO2 + OH⁻", "eV": {"ωB97M-V": 3.62, "PBE0-D3(BJ)": 3.7, "r²SCAN-D4": 3.73, "B2GP-PLYP-D3(BJ)": 3.59, "CCSD(T)": 3.44}, "agreement": "They agree on its sign, and span 0.29 eV (8% of ωB97M-V's).", "of_which_eV": {"zero-point": -0.13, "spin–orbit": 0.0}, "dissociation_energy_of_WO2(OH)⁻_into_these_in_ωB97M-V_eV": 5.83}, {"ion pair": "e⁻ + WO2(OH) → WO2⁺ + OH⁻ + e⁻", "eV": {"ωB97M-V": 12.44, "PBE0-D3(BJ)": 12.41, "r²SCAN-D4": 12.42, "B2GP-PLYP-D3(BJ)": 12.18, "CCSD(T)": 12.13}, "agreement": "They agree on its sign, and span 0.31 eV (2% of ωB97M-V's).", "of_which_eV": {"zero-point": -0.12, "spin–orbit": 0.01}}]}], "notes": ["In ωB97M-V the lowest dissociative ionisation here is e⁻ + WO2(OH) → WO2⁺ + OH + 2 e⁻, at 14.15 eV. It's the lowest in the other methods too.", "In ωB97M-V the lowest dissociative attachment here is e⁻ + WO2(OH) → WO2⁻ + OH, at 3.14 eV. It's the lowest in the other methods too."]}, "structures": [{"species": "WO2(OH)", "spin": "doublet", "⟨S²⟩_in_ωB97M-V": 0.75, "in_ωB97X-D3(BJ)": {"parts": [{"part": "W", "count": 1, "Hirshfeld_charge_e": 0.82, "Hirshfeld_spin": 0.98}, {"part": "O", "count": 2, "distances_Å": {"W–O": 1.704}, "Hirshfeld_charge_e": -0.35, "Hirshfeld_spin": 0.0}, {"part": "OH", "count": 1, "distances_Å": {"W–O": 1.884}, "Hirshfeld_charge_e": -0.11, "Hirshfeld_spin": 0.01}], "angles_degrees": {"O–W–O": [112, 118, 121]}, "zero_point_energy_eV": 0.517, "harmonic_wavenumbers_cm⁻¹": "114 217 314 388 546 744 1012 1068 3932", "atoms_Å": "W 0.000 0.000 0.000; O -0.704 -1.542 0.176; O -1.144 1.196 -0.403; O 1.768 0.092 -0.646; H 2.230 0.709 -1.216"}}, {"species": "WO2(OH)⁺", "spin": "singlet", "spins_relaxed": ["singlet", "triplet"], "starts_relaxed": {"by the learned potential": 26, "by DFT": 8}, "in_ωB97X-D3(BJ)": {"parts": [{"part": "W", "count": 1, "Hirshfeld_charge_e": 1.34}, {"part": "O", "count": 2, "distances_Å": {"W–O": 1.671}, "Hirshfeld_charge_e": -0.2}, {"part": "OH", "count": 1, "distances_Å": {"W–O": 1.814}, "Hirshfeld_charge_e": 0.05}], "angles_degrees": {"O–W–O": [104, 108]}, "zero_point_energy_eV": 0.528, "harmonic_wavenumbers_cm⁻¹": "133 244 282 391 589 854 1070 1129 3824", "atoms_Å": "W 0.000 0.000 0.000; O -0.293 -1.108 1.216; O -0.845 1.363 0.467; O 1.771 0.389 0.017; H 2.474 0.908 0.431"}}, {"species": "WO2(OH)⁻", "spin": "singlet", "spins_relaxed": ["singlet", "triplet"], "starts_relaxed": {"by the learned potential": 44, "by DFT": 9}, "in_ωB97X-D3(BJ)": {"parts": [{"part": "W", "count": 1, "Hirshfeld_charge_e": 0.21}, {"part": "O", "count": 2, "distances_Å": {"W–O": 1.734}, "Hirshfeld_charge_e": -0.49}, {"part": "OH", "count": 1, "distances_Å": {"W–O": 1.935}, "Hirshfeld_charge_e": -0.24}], "angles_degrees": {"O–W–O": [116, 121, 123]}, "zero_point_energy_eV": 0.499, "harmonic_wavenumbers_cm⁻¹": "122 193 293 338 586 650 942 1004 3924", "atoms_Å": "W 0.000 0.000 0.000; O -0.882 -1.419 0.464; O -0.919 1.467 -0.107; O 1.898 -0.073 -0.371; H 2.352 0.732 -0.624"}}], "notes_on_the_results": {"doubts": ["CCSD(T) is unsure, since its triples move it by 0.64 eV for e⁻ + WO2(OH) → WO(OH) + O⁺ + 2 e⁻.", "The methods disagree on the spin of WO(OH)⁻: the singlet is lower in r²SCAN-D4, by up to 0.05 eV. The relaxed WO(OH)⁻ is taken as the triplet in every method.", "In ωB97M-V, WO2 is a mixture of spins (⟨S²⟩ is 0.44, against 0.00 for a pure singlet), and no energy is corrected for that.", "In the reference determinant of CCSD(T), WO2⁻ is a mixture of spins (⟨S²⟩ is 1.09, against 0.75 for a pure doublet), which makes CCSD(T) and B2GP-PLYP-D3(BJ) less sure."]}, "run_times": ["ωB97X-D3(BJ) relaxations of a neutral species, with its vibrations, and its single points in four functionals and with spin–orbit coupling, and its ions at that structure, its Hartree–Fock orbitals and its dipole in small fields, in PySCF, 5 runs (1 to 5 atoms): 21 to 600 s each on 4 vCPUs (AMD EPYC).", "CCSD(T) in a quadruple-zeta basis, in PySCF, 6 runs (5 atoms): 77 to 374 s each on 16 vCPUs (AMD EPYC, Intel Xeon).", "search over the ions' shapes, conformers and spins, with the learned potential OrbMol-v2, 3 runs (3 to 5 atoms): 17 to 30 s each on 4 vCPUs (AMD EPYC, Intel Xeon).", "ωB97X-D3(BJ) relaxations of a cation, with its vibrations, and its single points in four functionals and with spin–orbit coupling, in PySCF, 5 runs (1 to 5 atoms): 7 to 404 s each on 4 vCPUs (AMD EPYC).", "ωB97X-D3(BJ) relaxations of an anion, with its vibrations, and its single points in four functionals and with spin–orbit coupling, in PySCF, 5 runs (1 to 5 atoms): 10 to 783 s each on 4 vCPUs (AMD EPYC).", "search over shapes, conformers and spins, with the learned potential OrbMol-v2 (4 atoms): 15 s on 4 vCPUs (AMD EPYC).", "CCSD(T) in a quadruple-zeta basis, in PySCF, 9 runs (3 to 4 atoms): 154 to 585 s each on 8 vCPUs (AMD EPYC).", "CCSD(T) in a quadruple-zeta basis, in PySCF, 6 runs (1 to 2 atoms): 5 to 10 s each on 4 vCPUs (AMD EPYC)."]}